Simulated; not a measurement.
{"film": "amorphous AlN", "guest": "Tl", "method": "Plane-wave PAW DFT in our DFT code, at Γ, in fixed periodic cells with one added atom of the guest. Many starts were proposed by a learned potential, and r²SCAN found every structure here, with a cutoff of 330 eV, coarse grids and a held total spin. Energies are single points at those structures, with a free spin and the program's search for lower electronic states, in r²SCAN, r²SCAN+rVV10 and PBEsol at 570 eV, and in HSE06 and DD-PBE0 at 510 eV. (The cutoffs are smooth, and the program's warnings quote their upper ends, 10% higher.) Another method may prefer another site, spin or path than r²SCAN's. DD-PBE0 is PBE0 with 1/ε∞ of exact exchange, here 0.23. A full shell with a wide gap was tested for a magnetic state only in r²SCAN. There is no spin–orbit coupling, and no thermal or zero-point term. A cell's highest filled and lowest empty Kohn–Sham levels are given where they lie at the guest, shifted for its images, which can put them outside the gap.", "cells": "The film is modelled by 6 periodic cells, with no surface, which were chosen from 12 for a low energy and a wide gap. First the learned potential PET-MAD-S 1.6 quenched them from the melt at a median rate of about 100 K/ps, with springs to keep hot anions from pairing. r²SCAN, in an earlier build of our DFT code, then aged each by keeping whichever of over 100 local disturbances lowered it, and r²SCAN+rVV10 relaxed it to zero stress. This record uses 3 of them.", "check_against_measurements": "We found no measured energy of solution or charge level to check these against. Ten ions' bonds in silica, two silicate glasses and As₂Se₃ were a mean of 3.7% from those in X-ray absorption, and mostly too long, which missed our mark of 3%. The measured ions have compensating charges nearby, which these lack, and six are in a glass of another composition.", "known_errors": "Cells scatter by a median 0.14 eV, and in 10 trials another seed's first search moved the stablest energy by a mean of 0.15 eV (each about 6% of a typical one), and at worst by 0.65 eV. In cells four times as large, 9 energies at charge +1 moved by a mean of 0.02 eV (about 1%), 16 at +2 by 0.10 eV (2%), and 10 at higher charges by 0.25 eV (5%), and at worst by 0.53 eV. About a tenth of charged sites have a potential that is centred away from the guest, and can be further off. VASP's r²SCAN, at the same structures, differed from 21 energies of solution by a mean of 0.04 eV (1.5%). A search twice as hard found a site over 0.1 eV lower for 16 of 81 charges, and ended that much higher for 3. Real films have rarer and deeper sites, and other defects, than a few small cells do, and their density may differ.", "film_alone": {"atoms_in_a_cell": {"Al": 54, "N": 54}, "density_g_per_cm3": 3.11, "r²SCAN_permittivity_at_Γ_as_a_median_of_three_cells": {"static": 9.71, "optical": 4.26}, "gap_at_Γ_eV": {"r²SCAN": 2.81, "r²SCAN+rVV10": 2.77, "PBEsol": 2.27, "HSE06": 3.54, "DD-PBE0": 4.12}}, "definitions": "An energy of solution is that of moving one atom from its own crystal (hcp Tl, relaxed in each semilocal method on a dense mesh), or from the vacuum, to the lowest site found in a cell. Any electrons go to or from the middle of that method's gap. A real contact sets another Fermi level, and each eV higher adds the charge × 1 eV, so a negative energy needn't mean that the metal dissolves. A charge is the whole cell's, and needn't be the guest's oxidation state. Its images are corrected by Kumagai and Oba's scheme. Charges from 0 to +3 were tried. A learned potential relaxed over 100 starts in a cell, in its voids and its bonds, and at each charge r²SCAN relaxed the lowest few and some others. In cell 3 r²SCAN also started from low sites found there for Rb. The guest replaces no atom, so a slow reaction with the film could end lower. A charge has values only if r²SCAN leaves no loose electron, hole or spin in the film in at least half of the cells, though the film's own bonds may take up or give a pair of electrons. A level under 0 or over the gap lies in a band. Two of the film's atoms count as bonded up to 0.33 Å over their covalent radii's sum, unless both are Si, Ge, B or P and they share two or more N, O or C neighbours. A bond is listed as broken or made only if their distance also changes by over 0.5 Å, and a metal's contacts with metals, Si or Ge aren't listed.", "stablest_charge_at_mid-gap": {"r²SCAN": "+1", "r²SCAN+rVV10": "+1", "PBEsol": "+1", "HSE06": "+1", "DD-PBE0": "+1"}, "its_mean_energy_of_solution_eV": {"from_its_crystal": {"r²SCAN": 2.56, "r²SCAN+rVV10": 2.31, "PBEsol": 1.97}, "from_the_free_atom": {"r²SCAN": 0.47, "r²SCAN+rVV10": -0.05, "PBEsol": -0.41, "HSE06": 0.45, "DD-PBE0": 0.45}}, "references'_moments_μB": {"the_free_atom": 1.0}, "mean_charge_levels_over_the_valence_edge_eV": {"r²SCAN": {"+3/+1": -0.18, "+1/0": 2.06}, "r²SCAN+rVV10": {"+3/+1": -0.19, "+1/0": 2.05}, "PBEsol": {"+3/+1": -0.33, "+1/0": 1.91}, "HSE06": {"+3/+1": 0.46, "+1/0": 2.66}, "DD-PBE0": {"+3/+1": 0.74, "+1/0": 2.95}}, "methods_agree_on": {"the_stablest_charge": true, "the_sign_from_its_crystal": true, "the_sign_from_the_free_atom": false}, "by_charge": {"0": {"mean_from_its_crystal_eV": {"r²SCAN": 3.21, "r²SCAN+rVV10": 2.97, "PBEsol": 2.75}, "mean_from_the_free_atom_eV": {"r²SCAN": 1.12, "r²SCAN+rVV10": 0.62, "PBEsol": 0.37, "HSE06": 1.33, "DD-PBE0": 1.34}, "r²SCAN_lowest_sites": {"cell 1": {"from_its_crystal_eV": 3.12, "film's_bonds_changed": {"broken": {"Al–N": 4}, "made": {"Al–N": 5}}, "neighbours_Å": "N 2.25, N 2.39, Al 2.54, Al 2.79, Al 3.19", "guest's_Bader_charge_e": -0.22, "cell's_moment_μB": 1.0, "guest's_Hirshfeld_moment_μB": 0.34, "highest_filled_level": {"over_the_film's_valence_edge_eV": 1.95, "share_on_the_guest": 0.31}, "lowest_empty_level": {"over_the_film's_valence_edge_eV": 3.01, "share_on_the_guest": 0.29}, "atoms_within_3.6_Å_of_the_guest_xyz": "N 1.84 -0.98 0.83; N -1.72 -0.30 1.62; Al -0.03 2.46 -0.64; Al 0.53 -0.94 -2.58; Al -2.53 -1.39 0.39; Al 1.57 -0.50 2.52; Al -2.21 0.95 -2.10; N -2.88 -0.56 -1.28; N -1.80 2.46 -1.08; N -1.41 -2.93 0.29; Al 2.17 -2.45 -0.25; N 1.11 -2.59 -1.82; N -0.84 0.26 -3.24; Al 3.43 -0.20 0.40; N 0.30 -1.83 2.96; Al 0.02 -3.15 1.63; N 1.01 2.63 -2.16; N 0.61 3.41 0.76; Al 2.28 2.50 1.12; Al 2.52 1.58 -2.01"}, "cell 2": {"from_its_crystal_eV": 2.93, "film's_bonds_changed": {"broken": {"Al–N": 8}, "made": {"Al–N": 7}}, "neighbours_Å": "N 2.48, Al 2.67, N 2.70, Al 2.75, Al 2.97, Al 3.02", "guest's_Bader_charge_e": -0.09, "cell's_moment_μB": 1.0, "guest's_Hirshfeld_moment_μB": 0.26, "highest_filled_level": {"over_the_film's_valence_edge_eV": 1.91, "share_on_the_guest": 0.23}, "atoms_within_3.6_Å_of_the_guest_xyz": "N 0.97 -2.03 1.04; Al -1.02 -2.41 -0.55; N -0.68 0.96 -2.43; Al 1.71 1.32 1.70; N 1.56 -1.11 -2.01; N 2.83 0.17 0.42; Al 0.02 -0.79 -2.87; Al 0.30 2.45 -1.73; Al 2.68 0.24 -1.46; N -2.63 1.21 1.10; N -2.43 -1.88 0.55; N -0.13 2.23 2.19; Al 0.75 -1.32 2.79; Al -1.40 2.84 0.93; Al -1.52 1.05 2.75; Al -3.30 -0.28 0.07; N -1.04 -0.72 3.10; Al 2.84 -1.62 0.85; N 2.12 2.11 -1.65; N -1.31 -2.06 -2.42; Al -2.43 1.68 -2.06"}, "cell 3": {"from_its_crystal_eV": 3.57, "film's_bonds_changed": {"made": {"Al–N": 1}}, "neighbours_Å": "N 2.46, N 2.67, N 2.75, Al 2.77, Al 2.87, Al 2.88, Al 2.92, Al 2.96, Al 3.02", "guest's_Bader_charge_e": -0.15, "cell's_moment_μB": 1.0, "guest's_Hirshfeld_moment_μB": 0.32, "highest_filled_level": {"over_the_film's_valence_edge_eV": 1.54, "share_on_the_guest": 0.3}, "lowest_empty_level": {"over_the_film's_valence_edge_eV": 2.53, "share_on_the_guest": 0.26}, "atoms_within_3.6_Å_of_the_guest_xyz": "N -2.15 -0.94 -0.74; N -1.18 -1.03 2.16; N 2.56 0.46 -0.88; Al -0.70 2.65 0.38; Al 2.14 -1.39 -1.31; Al -1.84 -2.07 0.75; Al 1.34 1.50 -2.07; Al 0.41 -2.02 2.07; N 1.92 -0.79 2.08; Al -0.84 -0.64 -2.76; Al 0.98 1.24 2.58; N 0.81 2.90 -0.88; Al 2.98 0.38 0.91; N -2.25 2.16 -0.73; N -0.61 2.19 2.25; Al -1.84 0.65 2.60; N -0.26 1.10 -3.08; Al -3.26 0.63 -0.36; N 0.68 -1.73 -2.85; N -0.31 -3.29 0.96; N 2.31 2.02 1.61"}}}, "+1": {"mean_from_its_crystal_eV": {"r²SCAN": 2.56, "r²SCAN+rVV10": 2.31, "PBEsol": 1.97}, "mean_from_the_free_atom_eV": {"r²SCAN": 0.47, "r²SCAN+rVV10": -0.05, "PBEsol": -0.41, "HSE06": 0.45, "DD-PBE0": 0.45}, "r²SCAN_lowest_sites": {"cell 1": {"from_its_crystal_eV": 2.46, "charge_correction_in_that_eV": 0.11, "film's_bonds_changed": {"broken": {"Al–N": 4}, "made": {"Al–N": 5}}, "neighbours_Å": "N 2.23, N 2.31, Al 2.60, Al 3.11, Al 3.23", "guest's_Bader_charge_e": 0.33, "cell's_moment_μB": 0, "lowest_empty_level": {"over_the_film's_valence_edge_eV": 2.46, "share_on_the_guest": 0.34}, "atoms_within_3.6_Å_of_the_guest_xyz": "N 1.84 -1.05 0.69; N -1.69 -0.39 1.52; Al -0.01 2.45 -0.86; Al -2.51 -1.49 0.29; Al 1.65 -0.62 2.41; Al 0.60 -1.05 -2.86; N -2.81 -0.66 -1.39; N -1.78 2.38 -1.22; Al -2.18 0.87 -2.22; N -1.35 -2.98 0.17; Al 2.18 -2.53 -0.38; N 0.64 3.24 0.62; N -0.78 0.16 -3.32; N 1.09 -2.61 -1.93; N 0.35 -1.93 2.85; Al 3.45 -0.29 0.26; Al 2.35 2.41 1.00; N 2.22 1.20 2.51; Al 0.07 -3.25 1.51; Al -2.42 1.02 2.46"}, "cell 2": {"from_its_crystal_eV": 2.08, "charge_correction_in_that_eV": 0.11, "film's_bonds_changed": {"broken": {"Al–N": 7}, "made": {"Al–N": 7}}, "neighbours_Å": "N 2.53, N 2.67, Al 2.81, Al 2.82, Al 2.98, Al 3.19", "guest's_Bader_charge_e": 0.44, "cell's_moment_μB": 0, "atoms_within_3.6_Å_of_the_guest_xyz": "N 0.82 -2.20 0.92; N -0.67 0.85 -2.44; N 1.56 -1.22 -1.96; N 2.78 0.07 0.44; Al 1.80 1.23 1.78; Al -0.84 -2.65 -0.45; N -0.07 2.05 2.14; Al 0.30 2.37 -1.79; Al 0.06 -0.89 -2.88; N -2.61 1.10 1.10; N -2.29 -1.94 0.50; Al 2.69 0.14 -1.47; Al -1.40 2.71 0.92; Al 0.71 -1.44 2.76; Al -1.51 0.93 2.76; Al -3.28 -0.38 0.07; N 2.11 2.00 -1.64; N -1.04 -0.84 3.11; N -1.22 -2.15 -2.31; Al 2.81 -1.75 0.81; Al -2.42 1.59 -2.07; N -0.72 3.43 -0.72"}, "cell 3": {"from_its_crystal_eV": 3.13, "charge_correction_in_that_eV": 0.21, "film's_bonds_changed": {"made": {"Al–N": 1}}, "neighbours_Å": "N 2.41, N 2.67, N 2.75, Al 2.79, Al 2.88, Al 2.98, Al 3.04", "guest's_Bader_charge_e": 0.4, "cell's_moment_μB": 0, "atoms_within_3.6_Å_of_the_guest_xyz": "N -2.06 -1.02 -0.73; N -1.10 -1.11 2.17; N 2.59 0.34 -0.88; Al -0.62 2.69 0.40; Al 1.43 1.40 -2.07; Al -1.79 -2.14 0.77; Al -0.75 -0.72 -2.79; N 1.98 -0.88 2.08; Al 0.48 -2.10 2.10; N -2.11 2.06 -0.69; N -0.51 2.04 2.20; Al 1.09 1.13 2.60; N 0.87 2.79 -0.85; Al 2.32 -1.50 -1.34; Al 3.05 0.28 0.90; Al -1.79 0.56 2.62; N -0.17 1.01 -3.08; Al -3.18 0.55 -0.36; N 0.80 -1.80 -2.73; N -0.23 -3.33 0.93; N 2.40 1.91 1.61"}}}, "+3": {"mean_from_its_crystal_eV": {"r²SCAN": 5.72, "r²SCAN+rVV10": 5.46, "PBEsol": 4.91}, "mean_from_the_free_atom_eV": {"r²SCAN": 3.64, "r²SCAN+rVV10": 3.11, "PBEsol": 2.52, "HSE06": 3.07, "DD-PBE0": 3.09}, "r²SCAN_lowest_sites": {"cell 1": {"from_its_crystal_eV": 5.69, "charge_correction_in_that_eV": 1.25, "film's_bonds_changed": {"broken": {"Al–N": 2}, "made": {"Al–N": 3}}, "neighbours_Å": "N 2.16, N 2.20, N 2.26, Al 3.01", "guest's_Bader_charge_e": 1.1, "cell's_moment_μB": 0, "lowest_empty_level": {"over_the_film's_valence_edge_eV": 0.64, "share_on_the_guest": 0.25}, "atoms_within_3.6_Å_of_the_guest_xyz": "N -0.76 -1.73 1.06; N 1.26 1.55 0.93; N -0.64 0.44 -2.12; N -2.86 -0.15 -0.08; Al -2.34 -0.93 1.62; Al 2.65 -0.07 -1.44; Al -2.43 0.52 -1.71; Al 1.37 2.69 -0.55; Al 2.58 0.45 1.82; Al 0.45 -2.20 2.37; Al -1.04 -3.13 -0.13; N 1.75 -0.89 2.69; N 3.41 0.03 0.19; Al -0.82 2.35 -2.35; N 2.28 1.68 -1.96; N -0.39 3.38 -0.91; Al 0.66 2.54 2.36"}, "cell 2": {"from_its_crystal_eV": 5.29, "charge_correction_in_that_eV": 1.07, "film's_bonds_changed": {"broken": {"Al–N": 9}, "made": {"Al–N": 9}}, "neighbours_Å": "N 2.17, N 2.25, N 2.50, N 2.76", "guest's_Bader_charge_e": 1.18, "cell's_moment_μB": 0, "lowest_empty_level": {"over_the_film's_valence_edge_eV": 0.06, "share_on_the_guest": 0.3}, "atoms_within_3.6_Å_of_the_guest_xyz": "N -1.70 -1.35 0.15; N 0.47 1.84 1.22; N 1.63 -1.78 0.66; N -2.23 1.61 0.16; N -0.29 1.18 -2.57; N -0.40 -0.51 2.80; Al -2.95 -0.06 -0.38; Al 1.42 -1.04 2.48; Al -1.58 -1.74 2.03; N 2.00 -0.93 -2.23; Al 2.38 1.55 1.36; Al -0.88 3.00 0.47; Al -0.58 1.39 2.79; Al 0.42 -0.56 -3.10; Al -2.05 1.88 -1.84; Al 2.00 -2.43 -1.11; N 3.33 0.45 0.12; N -0.91 -1.83 -2.78; Al -1.93 -2.61 -1.25; Al 0.75 2.71 -2.17; Al 3.10 0.56 -1.71"}, "cell 3": {"from_its_crystal_eV": 6.2, "charge_correction_in_that_eV": 1.49, "film's_bonds_changed": {"broken": {"Al–N": 3}, "made": {"Al–N": 4}}, "neighbours_Å": "N 2.08, N 2.26, N 2.36, N 2.38, Al 2.90", "guest's_Bader_charge_e": 1.1, "cell's_moment_μB": 0, "lowest_empty_level": {"over_the_film's_valence_edge_eV": 0.72, "share_on_the_guest": 0.21}, "atoms_within_3.6_Å_of_the_guest_xyz": "N 0.62 -0.52 -1.91; N 0.55 1.87 1.15; N -2.12 0.63 0.81; N 0.44 -1.89 1.37; Al -1.37 -2.53 0.33; Al -1.00 1.27 2.42; Al 0.53 1.08 -2.78; Al 1.98 -1.77 -1.77; Al 2.45 -1.40 1.50; Al 0.26 3.21 -0.15; N -0.09 2.61 -1.89; Al 2.53 1.61 1.19; N -1.83 -2.25 -1.62; Al -3.38 0.43 -0.56; N 3.10 -1.54 -0.24; Al -1.75 -0.79 -3.02"}}}}, "charges_with_no_value": {"+2": "In r²SCAN a hole lies in the film, or in a new bond between its anions, in most or all of the cells."}, "doubts": ["Some of these results are doubtful; see the notes after them."], "notes_on_the_results": {"doubts": ["At charge 0 in cell 2, the film ends 0.13 eV lower in r²SCAN once the guest is taken out again, and that gain isn't counted.", "At charge +1 in cell 2, the film ends 0.13 eV lower in r²SCAN once the guest is taken out again, and that gain isn't counted."]}, "run_times": ["the guest's starting places, by geometry alone, 3 runs: 6 to 7 s each on 4 vCPUs (AMD EPYC 9755).", "relaxations with a learned potential, and not DFT, 24 runs (109 atoms): 3 to 12 s each on one shared H100.", "relaxations at each charge, in r²SCAN at the searches' cutoff, in our DFT code, 3 runs (109 atoms): 43 to 58 s each on one H100.", "single points in r²SCAN, then r²SCAN+rVV10, then PBEsol, with the search for lower states, in our DFT code, 12 runs (108 to 109 atoms): 38 to 242 s each on 8 vCPUs (AMD EPYC, AMD EPYC 9755).", "single points in HSE06, then DD-PBE0, with the search for lower states, in our DFT code, 3 runs (108 atoms): 12 to 17 s each on one H200.", "relaxations of the film with the guest taken out, in r²SCAN at the searches' cutoff, in our DFT code, 3 runs (108 atoms): 131 to 331 s each on 4 vCPUs (AMD EPYC 9755).", "single points in r²SCAN, with the search for lower states, in our DFT code, 3 runs (108 atoms): 41 to 87 s each on 8 vCPUs (AMD EPYC 9755).", "single points in HSE06, then DD-PBE0, with the search for lower states, in our DFT code, 9 runs (109 atoms): 13 to 52 s each on one H100.", "relaxations at each charge, in r²SCAN at the searches' cutoff, in our DFT code, 3 runs (109 atoms): 28 to 115 s each on 4 vCPUs (AMD EPYC 9755).", "the free atom in r²SCAN, in our DFT code (1 atoms): 1,729 s on 8 vCPUs (Intel Xeon).", "the free atom in r²SCAN+rVV10, in our DFT code (1 atoms): 663 s on 8 vCPUs (AMD EPYC).", "the free atom in PBEsol, in our DFT code (1 atoms): 1,357 s on 8 vCPUs (Intel Xeon).", "the free atom in HSE06, in our DFT code (1 atoms): 475 s on 8 vCPUs (Intel Xeon).", "the free atom in DD-PBE0, in our DFT code (1 atoms): 306 s on 8 vCPUs (AMD EPYC 9755).", "the guest's own crystal, relaxed in r²SCAN, in our DFT code (2 atoms): 27 s on 8 vCPUs (AMD EPYC).", "the guest's own crystal, relaxed in r²SCAN+rVV10, in our DFT code (2 atoms): 35 s on 8 vCPUs (Intel Xeon).", "the guest's own crystal, relaxed in PBEsol, in our DFT code (2 atoms): 21 s on 8 vCPUs (Intel Xeon)."]}